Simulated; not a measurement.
{"formula": "CuNiCrO4", "space_group": "Imma", "property": "magnetic moments under pressure", "method": {"name": "r²SCAN+U (U = 2.4 eV on Ni and 1 eV on Cr), from cells of slightly less and more volume with the shape and atoms relaxed, at 0 K", "program": "dft", "known_error": "In our tests of r²SCAN on three strongly magnetic metals, the net moment's fall with pressure was within 12% of the measured one in two of them, but three times too small in YFe₂, and in 29 crystals whose d ln m/d ln V was 1 or more, another meta-GGA found no magnetic order in half, and typically differed by a factor of two in the rest."}, "notes": ["The remaining notes are on the crystal's structure and ground state.", "r²SCAN binds monovalent Cu in oxides too weakly against divalent Cu and the metal, by about 0.1 eV for each Cu atom in our test against measurement. So it makes Cu₂O unstable against CuO and Cu, though the real one is stable.", "r²SCAN+U can choose the wrong magnetic order, or give one to a crystal that really has none."], "caution": "The crystal's structure or ground state is in some doubt; see the notes after the results.", "structure": {"cell": {"a": 5.825, "b": 5.915, "c": 8.108}, "sites": [["Cu", "4e", 0, 0.25, 0.6261], ["Ni", "4a", 0, 0, 0], ["Cr", "4c", 0.25, 0.25, 0.25], ["O", "8h", 0, 0.0292, 0.2518], ["O", "8i", 0.2267, 0.25, 0.0109]], "relaxed_in": "r²SCAN+U (U = 2.4 eV on Ni and 1 eV on Cr)", "starting_structure": "a calculated one from the Alexandria database"}, "values": {"log_moment_slope_with_log_volume": 0.45, "hydrostatic_bulk_modulus_GPa": 188}, "ground_state": {"method": "r²SCAN+U", "program": "dft", "energy_above_hull_meV_per_atom": 27, "magnetic_order": "ferrimagnetic"}, "notes_on_the_results": {"notes": ["With 2% less and more volume (steps of 0.02 in ln V), and the shape and atoms relaxed, in the same magnetic order, the pressure changes by +3.91 and −3.60 GPa, which is a bulk modulus of 188 GPa. Each 1% of volume changes a by 0.25%, b by 0.22% and c by 0.53%.", "The integral of the spin density's size, which is 0.78 μB per atom, changes by −0.91% when squeezed and by +0.89% when stretched, so d ln m/d ln V is 0.45. The net moment doesn't change.", "The remaining notes are on the crystal's structure and ground state.", "The crystal comes out as a metal with its U, which suits insulators: a U favours moments, and an order of charges or orbitals that would open a gap can be missed."]}, "run_times": {"this_property": ["r²SCAN+U relaxation in a fixed cell, 6 runs (14 atoms, 600 k-points, spin-polarised): from 38 s (2 steps) to 67 s (5 steps) on 16 vCPUs (Intel Xeon), summing to 5.5 min."]}}